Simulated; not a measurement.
{"formula": "ScTiNi2Sn2", "space_group": "R3m", "property": "electric field gradients and quadrupole couplings", "method": {"name": "r²SCAN", "program": "our DFT code", "known_error": "In our tests on 74 crystals, 83 quadrupole couplings of various elements lay typically 10% from the measured ones, and within 25% four times in five, though small ones can be far off."}, "notes": ["The gradients are for atoms at rest. Vzz is the tensor's principal value of largest size. A coupling is the size of eQVzz/h, for the isotope's tabulated quadrupole moment Q (Stone, IAEA, INDC(NDS)-0833, 2021). A site's number counts its element's sites in the structure's order.", "Spin–orbit coupling is left out, which can move the gradients at and beside Sn. In our tests it moved some heavy elements' by next to nothing, and Bi's in Bi₂Se₃ by over half."], "caution": "Some of these results are doubtful; see the notes after them.", "values": {"sites": {"Sc": {"Vzz_1e21_V_per_m2": -0.5, "asymmetry": 0.0, "Vzz_axis": "along c (towards a neighbouring Ni)", "isotope": "45Sc", "quadrupole_coupling_size_MHz": 2.68, "highest_NQR_line_MHz": 0.575}, "Ti": {"Vzz_1e21_V_per_m2": 0.38, "asymmetry": 0.0, "isotope": "49Ti", "quadrupole_coupling_size_MHz": 2.28, "highest_NQR_line_MHz": 0.488}, "Ni1": {"Vzz_1e21_V_per_m2": -0.95, "asymmetry": 0.0, "isotope": "61Ni", "quadrupole_coupling_size_MHz": 3.74, "highest_NQR_line_MHz": 1.87}, "Ni2": {"Vzz_1e21_V_per_m2": 0.44, "asymmetry": 0.0, "isotope": "61Ni", "quadrupole_coupling_size_MHz": 1.72, "highest_NQR_line_MHz": 0.86}, "Sn1": {"Vzz_1e21_V_per_m2": -3.27, "asymmetry": 0.0}, "Sn2": {"Vzz_1e21_V_per_m2": 2.93, "asymmetry": 0.0}}}, "structure": {"cell": {"a": 4.242, "c": 20.988}, "sites": [["Sc", "3a", 0, 0, 0], ["Ti", "3a", 0, 0, 0.4977], ["Ni", "3a", 0, 0, 0.1266], ["Ni", "3a", 0, 0, 0.6196], ["Sn", "3a", 0, 0, 0.2464], ["Sn", "3a", 0, 0, 0.7512]], "relaxed_in": "r²SCAN", "starting_structure": "a calculated one from the Materials Project"}, "ground_state": {"method": "r²SCAN", "program": "our DFT code", "energy_above_hull_meV_per_atom": 6, "magnetic_order": "none"}, "notes_on_the_results": {"notes": ["The gradient at Ni1 and Ni2 is less sure than the known error says. In our repeats of gradients over 0.3 × 10²¹ V/m² that passed our other checks, our DFT code's and VASP's sizes differed by over a quarter at 17 of 48 sites of Ni and 12 of 44 of Ir, against 4% of all others.", "At Ti, Ni1, Ni2, Sn1 and Sn2, a coarser mesh of k-points may change the gradient by up to a quarter, or by 0.04 × 10²¹ V/m² where it is small."]}, "run_times": {"this_property": ["Our DFT code, r²SCAN single point with electric field gradients (6 atoms, 4,000 k-points): 27 s on 16 vCPUs (AMD EPYC).", "Our DFT code, r²SCAN single point with electric field gradients (6 atoms, 1,728 k-points): 41 s on 4 vCPUs (AMD EPYC).", "Together these used 9.9 vCPU-minutes."]}}